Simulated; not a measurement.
{"formula": "Ga3PTe3", "space_group": "Cm", "property": "electronic permittivity and Born charges", "method": {"name": "HSE06 perturbation theory, with the ions held, on the structure from r²SCAN+rVV10", "program": "dft", "known_error": "In our tests of HSE06 on 19 crystals without moments, the electronic permittivity was typically 2% from the measured one, and at worst 35% too low."}, "notes": ["The structure's stability wasn't tested in HSE06."], "caution": "Some of these results are doubtful; see the notes after them.", "values": {"electronic_permittivity": null, "refractive_index": null, "principal_refractive_indices": null, "birefringence": null, "reflectance_below_the_gap": null, "electronic_polarisability_Å3_per_formula_unit": null, "electronic_permittivity_tensor": null, "born_charges_e": null}, "structure": {"cell": {"a": 13.499, "b": 4.046, "c": 7.1, "beta": 99.13}, "sites": [["Ga", "2a", 0, 0, 0], ["Ga", "2a", 0.2455, 0, 0.7589], ["Ga", "2a", 0.4991, 0, 0.5454], ["P", "2a", 0.0657, 0, 0.7087], ["Te", "2a", 0.3092, 0, 0.4418], ["Te", "2a", 0.5778, 0, 0.2153], ["Te", "2a", 0.8051, 0, 0.9905]], "relaxed_in": "r²SCAN+rVV10", "starting_structure": "a calculated one, made by putting other elements into a structure from the Materials Project or the Crystallography Open Database and relaxing it with the learned potential PET-OMat"}, "ground_state": {"method": "r²SCAN+rVV10", "program": "dft", "energy_above_hull_meV_per_atom": 43, "magnetic_order": "none"}, "notes_on_the_results": {"notes": ["The numbers that follow are only as calculated, and are too unsure to count as results. The response to a field didn't converge with the k-points of our usual mesh, and no finer one was run.", "Electronic permittivity ε∞, with the ions held: 8.78 along b, and from 9.05 to 9.49 in the plane of a and c, with a mean of 9.11. Well below the gap and above the vibrations, the mean gives a refractive index of 3.018, and the birefringence is 0.117.", "Born charges in e, as means over directions, with their range over an element's sites: Ga +2.42 to +2.53, P −2.48, Te −1.77 to −1.53.", "Where the gap without exact exchange is narrow or closed, as it is here, HSE06's electronic permittivity can be far off.", "Spin–orbit coupling closes the gap in r²SCAN+rVV10, so these values, which leave it out, may be far off.", "The remaining notes are on the crystal's structure and ground state.", "Another structure of this formula, one built by analogy in space group Pmn2_1, lies 9 meV per atom below the crystal.", "In r²SCAN+rVV10, a gap as narrow as this crystal's is often half the real one, or less."]}, "run_times": {"this_property": ["HSE06 single point (7 atoms, 48 k-points): 38 s on 16 vCPUs (Intel Xeon).", "HSE06 DFPT permittivity and Born charges with their ground state (7 atoms, 48 k-points): 14 min on 16 vCPUs (Intel Xeon).", "Together these used 4.0 vCPU-hours."]}}